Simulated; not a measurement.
{"material": "amorphous Zr₅₀B₃₁Al₁₉", "nominal_atomic_percent": {"Al": 19.0, "B": 31.0, "Zr": 50.0}, "how_its_cells_were_made": "The learned potential PET-MAD-S 1.6 cooled 6 melts of about 100 atoms (starting temperature 3600 to 3900 K) at 99 to 110 K/ps, with its pressure corrected to DFT's, to 45% of their starting temperature, and then to 300 K in a few ps. VASP, in r²SCAN at one k-point, without spin, then relaxed each glass's atoms and volume at 0 K. So fast a quench leaves more disorder than a real glass has, and the composition may really crystallise or unmix.", "cell": "Number 4 of 6. One cell's values scatter about the glass's.", "atoms_in_the_cell": {"Al": 19, "B": 31, "Zr": 50}, "structure": {"method": "A learned potential's quench, relaxed in r²SCAN by VASP.", "cubic_cell_side_angstrom": 11.8, "positions_angstrom": {"Al": [[2.09, 9.97, 0.15], [0.48, 10.37, 5.52], [5.52, 3.42, 6.89], [1.84, 0.01, 1.95], [5.64, 4.53, 10.81], [6.28, 7.56, 3.06], [1.65, 9.41, 3.13], [6.06, 9.88, 4.11], [4.05, 2.57, 4.81], [3.21, 4.62, 11.67], [5.41, 0.15, 9.18], [1.25, 3.78, 9.85], [9.28, 4.65, 8.34], [1.32, 5.89, 8.29], [10.81, 1.1, 5.99], [7.56, 10.02, 8.07], [8.77, 0.47, 7.44], [9.86, 4.33, 0.85], [7.23, 7.87, 0.56]], "B": [[9.48, 3.52, 10.56], [3.64, 8.56, 11.37], [2.96, 5.34, 1.91], [0.89, 1.84, 7.13], [1.51, 5.93, 10.54], [0.64, 3.17, 3.16], [5.63, 2.17, 10.84], [8.26, 0.87, 5.18], [8.58, 0.32, 3.5], [7.05, 11.76, 4.17], [6.59, 0.78, 10.95], [4.35, 8.49, 7.91], [8.25, 7.91, 7.88], [0.4, 1.83, 2.12], [8.03, 7.97, 4.3], [10.66, 10.23, 9.73], [11.08, 6.64, 7.8], [6.16, 6.77, 10.55], [4.83, 2.82, 0.42], [9.48, 6.9, 8.5], [9.36, 4.62, 4.65], [11.2, 3.32, 10.98], [10.93, 0.06, 10.32], [2.57, 8.16, 7.8], [1.69, 1.85, 8.7], [5.12, 10.08, 7.78], [4.38, 4.72, 4.91], [2.74, 0.63, 9.45], [8.68, 1.28, 2.15], [1.39, 9.4, 7.46], [5.3, 1.9, 1.84]], "Zr": [[8.12, 5.54, 11.02], [0.88, 7.39, 5.96], [6.63, 5.47, 5.08], [10.31, 7.22, 0.91], [4.46, 9.47, 1.68], [2.15, 4.64, 4.12], [6.86, 11.64, 1.53], [8.6, 9.55, 2.26], [9.0, 8.5, 10.26], [3.89, 2.8, 9.42], [10.25, 1.51, 0.35], [7.38, 2.72, 0.63], [2.43, 3.65, 7.0], [4.22, 0.42, 0.06], [3.59, 7.15, 3.7], [3.27, 0.72, 7.08], [6.72, 5.97, 8.31], [3.9, 6.39, 6.6], [1.4, 1.4, 4.62], [9.34, 6.63, 5.99], [6.33, 8.27, 6.37], [1.17, 1.22, 11.19], [8.54, 11.5, 10.23], [8.44, 3.1, 6.28], [10.11, 2.67, 3.4], [11.43, 4.16, 6.19], [5.15, 4.39, 2.47], [11.38, 5.73, 3.36], [8.75, 10.2, 5.25], [1.76, 7.22, 0.76], [5.8, 9.09, 10.15], [0.71, 4.2, 1.01], [11.17, 10.18, 0.27], [2.87, 2.54, 1.95], [6.9, 2.29, 3.76], [4.39, 0.22, 3.48], [8.33, 5.77, 2.71], [0.56, 8.29, 9.59], [10.35, 9.16, 7.54], [3.44, 9.63, 5.93], [0.54, 11.48, 8.39], [10.63, 8.37, 3.68], [4.77, 6.79, 0.79], [7.4, 2.56, 9.27], [3.11, 10.03, 9.32], [3.7, 6.78, 9.71], [6.13, 0.17, 6.32], [10.95, 11.53, 3.07], [10.74, 2.21, 8.86], [11.0, 5.63, 10.27]]}}, "density": {"method": "The volume that VASP's r²SCAN gave after the learned potential's quench.", "known_error": "Against 31 measured amorphous metals it was 3% high on average, and its root-mean-square error in a change was 9%.", "g_per_cm3": 5.47}, "resistivity": {"method": "Calculated by the Kubo–Greenwood formula, in r²SCAN without spin, by our plane-wave PAW DFT code, at 500 eV on a shifted 3×3×3 mesh. The formula's delta function is broadened to a half-width of 0.1 eV at 1/e of its height. The conductivity is averaged over the axes. The structure is VASP's relaxed one, with no thermal motion, so the temperature enters only by the Fermi function. Spin–orbit coupling, localisation beyond the cell, and a real sample's impurities, voids and surfaces are left out.", "known_error": "It narrowly missed our bar on 93 measured amorphous metals with under 40% of Mn, Fe and Co. It was about 10% low on average, and the root-mean-square error of the logarithm was 26% (32% among films), against 53% for one constant. By a split made afterwards, the 71 that are based on transition metals give 21% against 28%, with 83% of clearly different pairs in the right order, where our bar is 85%. All ten that measure over 300 µΩ cm came out at 0.4 to 0.7 of that. Only one of the 93 held nitrogen, and none was a boride or phosphide of an early transition metal.", "cautions": ["Some of these results are doubtful; see the notes after them."], "at_300_k_microohm_cm": 218.0, "at_other_broadenings_microohm_cm": {"0.05 eV": 212.0, "0.2 eV": 211.0, "0.4 eV": 202.0}, "notes_on_the_results": {"cautions": ["In this cell, the program found no broadening at which the conductivity is level at 300 K.", "The ten checked alloys that were calculated at over 200 µΩ cm came out at 0.5 to 1.4 of their measured values, and mostly too low."]}}, "density_of_states": {"method": "Our sums over the same levels, in r²SCAN without spin, by our plane-wave PAW DFT code, each broadened by exp(−x²/s²) with s = 0.15 eV, and counting both spins.", "known_error": "It wasn't checked against measurements. A measured Sommerfeld coefficient is larger than the bare one, by the electrons' coupling to vibrations and spins.", "at_the_fermi_level_per_ev_and_atom": 0.59}, "run_times": ["r²SCAN ground state and Kubo–Greenwood sums in our DFT code (100 atoms): 147 s on 16 vCPUs (AMD EPYC)."]}